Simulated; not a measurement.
{"defect": "a vacancy of O", "place": "1.0 Å into the amorphous ZrO₂ from interface 3, the second interface of SiO₂ with ZrO₂", "stack": "ZrO₂/SiO₂ on Si(001)", "series": ["the O vacancy in a stack of ZrO₂/SiO₂ on Si(001), by its depth at interface 3, the second interface of SiO₂ with ZrO₂"], "model": "The clean cell has 289 atoms and is 10.9 × 10.9 Å in the plane. It repeats 16 Å of Si, 6 Å of amorphous SiO₂, 10 Å of amorphous ZrO₂ and 6 Å of amorphous SiO₂, with no vacuum. The cell is a periodic stack of 16 Å of Si(001), at its own r²SCAN lattice in the plane, and 10 Å of amorphous ZrO₂, of about 5.5 g/cm³, with 6 Å of amorphous SiO₂ between them on each side. The channel's two faces have 24 Si–O and 4 Si–H bonds, and 2 Si–Si between their own atoms. The film has just enough oxygen to close every shell. The learned potentials NEP89 and PET-MAD melted the film and cooled it over about 160 ps, with restraints that kept the faces' chosen bonds, the layers and a small dipole, and kept it from crystallising. It was chosen from several such quenches for a clean gap and a weak field in the channel, in r²SCAN, as HfO₂/SiO₂ on Si(001), whose elements were then changed. r²SCAN made and undid 12 defects in it, to let it settle, and relaxed its atoms and its period. A real interface has many local structures, and this is only one model.", "method": "Plane-wave PAW DFT in our DFT code, with waves that fade out about a cutoff of 510 eV and end at 561, the one k-point (¼, ¼, ¼) and 0.01 eV of Gaussian smearing. The meta-GGA r²SCAN and the screened hybrid HSE06 each relaxed all the atoms, at a fixed lattice. The learned potential PET-MAD, which knows no charge, relaxed 44 starts near this site and proposed 9 forms. Rough neutral single points, and then the relaxed states' orbitals, suggested which charges could be stable with the Fermi level between about -1.6 and 2.7 eV on HSE06's scale below. No charge past ±4 was tried, nor past ±2 in a cell that differs from the clean one only by an O atom or an added H. r²SCAN relaxed the likeliest forms, and some that were built by rule, with the charge +2, +1, 0 or −1. In each charge that it held, it also relaxed any new form among the lowest two that another learned potential found from those forms and 32 or more distortions. That search had two rounds, whose starts and forms are counted together, repeats included. The second had more and other distortions, and handed up to twice as many forms to r²SCAN. HSE06 relaxed the lowest of them and further starts, with the charge 0. Each charge's lowest state was then solved again, in every functional, with a free spin and a search for lower electronic states. A charge counts only if it stays at the defect. Its periodic images are removed by this study's own solution of Komsa and Pasquarello's model, with a Gaussian charge and a fitted dipole between layers of calculated permittivity, lined up at the far atoms. As a check, HSE06 relaxed each state again in a cell of twice the area, without that search. A layer's band edges are calculated apart, in the same functional on a k-mesh, and lined up by the potential at its inner atoms. They are the bulk material's, and lack a thin layer's confinement, though a monolayer's are those of the lone sheet. A crystal's have r²SCAN's shift from spin–orbit coupling, which nothing else has, and a glass's lie in the tails of its bands. No energy has vibrations or temperature.", "known_errors": "Against 10 measured levels of dangling bonds at Si and SiC under SiO₂, HSE06 was 0.58 eV off on average (28% of the gap). That failed our check, as it did no better between like cases than predicting no change. On Si its +1/0 levels were on average 0.31 eV too low (28%), and its 0/−1 levels 0.13 eV too high (12%). On SiC those of a C adatom over a second-layer C, which may not be the measured centre, were 2.01 eV too high (62%). Against 46 measured levels of main-group defects in bulk crystals, placed in the middle of such stacks' channels, HSE06 gave a value for 43, and was 0.13 eV off on average (7% of the gap). That missed our marks, but beat predicting no change between like cases. Against 24 measured levels of transition metals placed likewise, HSE06 was 0.18 eV off on average (13% of the gap). That passed our check. Against 9 measured levels in insulators, which are less surely assigned, HSE06 gave a value for 7, and was 0.54 eV off on average (8% of the insulator's calculated gap), mostly too low. That missed our marks, but beat predicting no change between like cases. Against 36 measured valence offsets at insulators, HSE06 was 0.73 eV off on average (36% of their size), mostly too low. That missed our marks, but beat predicting no change between like cases. HSE06's isotropic hyperfine couplings were a median of 22% from 9 measured ones. That missed our marks, but beat predicting no change between like cases. This stack's HSE06 barrier for holes from Si into amorphous SiO₂, as a mean over its interfaces, is 0.61 eV (14%) under the median of 4 laboratories' measurements. This stack's HSE06 barrier for electrons from the valence edge of Si into amorphous SiO₂, as a mean over its interfaces, is 0.63 eV (15%) under the median of 2 laboratories' measurements. A 4×4 k-mesh moved r²SCAN's formation energies of seven defects by up to 0.03 eV (about 1%) in a stack on Si that is 12 Å wide, and a Si vacancy's by 0.18 eV (about 5%) in one of 11 Å. The search for forms had one round unless the method says two, and it can miss a lower one, above all in a glass. After one round, a harder search put some charge over 0.1 eV lower in r²SCAN in 18 of 70 random defects, by 0.55 eV on average (19% of those formation energies) and up to 1.3. After two, a third round did so in 8 of 50 others, by 0.47 eV on average (23% of those formation energies) and up to 1.0. A state with fewer than two unpaired electrons had our DFT code's light search for lower electronic states, and its standard one lowered none of 180 such states. In 139 defects, VASP's r²SCAN levels on the same structures differed by 0.02 eV on average (0.8% of the first layer's HSE06 gap).", "notes": ["No vacancy was annealed. An ionic glass can close up around an ionised one, so charge +2 may reach lower forms, which would raise its levels. In two bulk cells of amorphous IGZO, anneals gained 0.5 to 0.9 eV, though much of that may have been the glass's own ageing.", "Other charges were tried only in r²SCAN, which gave none that HSE06 took up. This cell can't show a shallow level.", "The defect may have further levels in its own layer's wider gap, since a charge whose orbital lies in the bands of Si can't be kept on it here."], "conventions": "Edges, levels and orbitals count from each functional's own valence edge of Si, where that layer comes nearest to the defect. A formation energy has the Fermi level there, and exchanges atoms with O₂ molecules. Atoms keep their numbers in the clean stack. The near atoms' places count from the defect's centre, with z across the layers. Each is at its periodic image nearest that, so a bond may cross the cell's edge. An IAO charge is an atom's charge in our DFT code's intrinsic atomic orbitals.", "the_site_in_the_clean_stack_in_HSE06": {"atoms": [{"atom": "O159", "bonds_angstrom": ["Si 1.631", "Zr 2.171", "Zr 2.208"], "bond_angles_degrees": [105.6, 120.6, 133.6], "iao_charge": -0.85}], "distances_between_its_neighbours_angstrom": [3.35, 3.49, 3.5]}, "band_edges_eV": {"HSE06": {"Si": {"valence": 0.0, "conduction": 1.13}, "amorphous ZrO₂": {"valence": -3.28, "conduction": 1.78}, "amorphous SiO₂": {"valence": -3.85, "conduction": 3.62}}, "HISS": {"Si": {"valence": 0.0, "conduction": 1.41}, "amorphous ZrO₂": {"valence": -3.7, "conduction": 2.16}, "amorphous SiO₂": {"valence": -4.37, "conduction": 4.17}}, "TASK": {"Si": {"valence": 0.0, "conduction": 1.0}, "amorphous ZrO₂": {"valence": -3.05, "conduction": 1.63}, "amorphous SiO₂": {"valence": -3.62, "conduction": 4.88}}, "r²SCAN": {"Si": {"valence": 0.0, "conduction": 0.76}, "amorphous ZrO₂": {"valence": -2.82, "conduction": 1.18}, "amorphous SiO₂": {"valence": -3.26, "conduction": 3.1}}, "G₀W₀ from HSE06, in the bulk crystal, on HSE06's scale, with no like correction to the defect's levels": {"known_error": "G₀W₀'s edges aren't shown to be better than the hybrids'. It has no vertex terms or vibrations, its gap of Si is 1.41 eV, or 26% over the 1.12 measured at room temperature, and a start from r²SCAN made seven crystals' gaps 6 to 15% narrower.", "Si": {"valence": -0.55, "conduction": 0.86}}}, "lowest held charges as the Fermi level rises through the gap of Si": {"HSE06": ["0"], "HISS": ["0"], "TASK": ["0"], "r²SCAN": ["0"]}, "charge_states": [{"charge": "0", "formation_energy_eV": {"HSE06": 5.89, "HISS": 6.37, "r²SCAN": 6.1}, "in_HSE06": {"net_spin_moment_mu_B": 0, "atoms": [{"atom": "Si181", "bonds_angstrom": {"O235": 1.654, "O267": 1.684, "O209": 1.688, "Zr250": 3.084}, "bond_angles_degrees": [87.9, 96.8, 102.6, 103.5, 129.1, 129.4], "iao_charge": 1.07, "iao_charge_in_the_clean_stack": 1.77}, {"atom": "Zr148", "bonds_angstrom": {"O188": 2.009, "O165": 2.063, "O172": 2.094, "O146": 2.225, "O279": 2.228, "O137": 2.311}, "iao_charge": 1.54, "iao_charge_in_the_clean_stack": 1.63}, {"atom": "Zr250", "bonds_angstrom": {"O210": 1.958, "O280": 2.001, "O146": 2.071, "O178": 2.257, "O153": 2.284, "O258": 2.535, "Si181": 3.084}, "iao_charge": 1.54, "iao_charge_in_the_clean_stack": 1.68}], "distances_across_the_defect_angstrom": {"Si181–Zr250": 3.08, "Si181–Zr148": 3.42, "Zr148–Zr250": 3.54}, "largest_move_of_a_host_atom_angstrom": {"within 5 Å": 0.24, "beyond": 0.08}, "localised_orbitals": [{"eV": -1.45, "spin": "both", "filling": 1.0, "share_on_the_near_atoms": 0.91, "largest_shares": {"Si181": 0.41, "O210": 0.08, "Zr250": 0.08, "Zr148": 0.07}}], "included_correction_for_periodic_images_eV": 0.0, "near_atoms_angstrom": {"Si181": [-0.82, 0.18, 1.13], "Zr250": [2.06, 0.77, 0.18], "Zr148": [-0.23, -0.63, -2.14], "O146": [1.39, 0.86, -1.78], "O210": [1.89, -0.83, 1.3], "O267": [-1.51, -1.29, 1.57], "O235": [-2.23, 0.95, 0.74], "O188": [-2.05, -0.96, -1.36], "O209": [-0.41, 0.89, 2.61], "O280": [1.24, 2.47, 0.84], "O165": [-0.93, 1.19, -2.81], "O137": [-0.4, -2.88, -1.63], "O153": [3.44, -0.63, -0.98], "Zr202": [-3.46, 0.48, -1.05], "O172": [1.45, -1.37, -3.14], "Zr126": [-2.19, -3.0, -0.73], "Si211": [2.55, -2.25, 1.66], "O178": [3.73, 2.13, -0.5], "O279": [-1.12, -1.57, -3.95], "O258": [3.95, 1.1, 1.84]}}, "change of HSE06's formation energy in a cell of twice the area, eV": -0.01, "higher_forms_without_the_electronic_search": {"r²SCAN": [{"eV_higher": 0.57, "net_spin_moment_mu_B": 0, "new_bonds_angstrom": {"O165–Zr274": 2.26, "Si181–O194": 1.6, "Si181–Si243": 2.27, "Si198–O209": 1.62}, "broken_bonds_angstrom": {"Zr136–O165": 3.03, "Si181–O209": 3.34, "O192–Si198": 3.03, "O194–Si243": 3.0}}]}}], "to_add_to_HSE06's_formation_energies_eV": {"with O from amorphous ZrO₂ that is in equilibrium with the element Zr": -5.16, "with O from amorphous SiO₂ that is in equilibrium with the element Si": -4.29}, "charges_tried_and_not_held": {"r²SCAN": {"+2": "the charge or a change of bonds went elsewhere in the stack", "+1": "a hole lay in the stack's own filled states, wholly or in part", "−1": "an electron lay in the stack's own empty states, wholly or in part"}}, "agreement_of_the_functionals": {"formation_energies_of_one_sign": "1 of 1"}, "run_times": ["r²SCAN relaxation in our DFT code, 7 runs (288 to 289 atoms): 106 to 993 s each on 16 vCPUs (AMD EPYC, Intel Xeon, Intel Xeon 6975P-C).", "search of the defect's forms with the learned potential PET-MAD, 2 runs (288 atoms): 444 to 552 s each on 16 vCPUs (AMD EPYC, Intel Xeon).", "r²SCAN single point with a search for lower states in our DFT code, 2 runs (288 to 289 atoms): 267 to 625 s each on 16 vCPUs (AMD EPYC, Intel Xeon).", "r²SCAN rough single points on the proposed forms in our DFT code, 3 runs (288 atoms): 118 to 333 s each on 16 vCPUs (AMD EPYC, Intel Xeon).", "relaxations with a learned potential, and not DFT, 2 runs (288 atoms): 5 to 15 s each on one shared H100.", "HSE06 relaxation in our DFT code, 2 runs (288 to 289 atoms): 506 to 528 s each on 32 vCPUs (AMD EPYC, Intel Xeon).", "HSE06 single point with a search for lower states in our DFT code, 2 runs (288 to 289 atoms): 1,065 to 1,105 s each on 32 vCPUs (AMD EPYC).", "HISS single point with a search for lower states in our DFT code, 2 runs (288 to 289 atoms): 1,199 to 1,488 s each on 32 vCPUs (AMD EPYC).", "TASK single point with a search for lower states in our DFT code, 2 runs (288 to 289 atoms): 371 to 2,516 s each on 16 vCPUs (AMD EPYC, Intel Xeon).", "HSE06 relaxation in our DFT code, 2 runs (577 to 578 atoms): 55 to 58 s each on one H100."]}